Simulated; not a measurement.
{"formula": "Cs2Na2B10O17", "space_group": "C2/c", "property": "relaxed structure and formation energy", "method": {"name": "r²SCAN", "program": "dft", "known_error": "On oxides and halides in our tests, it missed measured formation enthalpies by 0.07 eV per atom and volumes by 1% on average. Its competing phases and elements may have used any of our builds. Put on one zero, their energies agreed within 0.13 meV per atom in nine of ten, but about one magnetic run in fifty ended in another state."}, "notes": ["A learned potential took the relaxation's first steps, and DFT finished it. No distortion of lower symmetry was looked for, except any that an order of spins or orbitals brings, so the crystal may be unstable against one.", "The hull is built from a list of measured and predicted phases of these elements, in the same method. Most of those were relaxed by a learned potential and then loosely by DFT, which in a few left the potential's cell as it was.", "A label such as B1 counts that element's sites, in the structure's order.", "The formation energy is relative to bcc Cs, bcc Na, α-rhombohedral B and O₂ molecules.", "Our list of phases has no other structure of this formula, so none was compared.", "The gap in r²SCAN is typically 20 to 30% too narrow, by our tests."], "values": {"formation_energy_eV_per_atom": -2.573, "energy_above_hull_meV_per_atom": 0, "cohesive_energy_eV_per_atom": 6.24, "band_gap_eV": 5.39, "gap_is_direct": false, "least_direct_gap_eV": 5.43, "density_g_per_cm3": 3.01, "volume_Å3_per_atom": 12.3, "magnetic_order": "none", "dimensions_of_bonding": 3, "is_polar": false, "nearest_neighbours_Å": {"B–O": 1.35, "Na–O": 2.31, "Cs–O": 2.97}, "neighbours": {"Cs": "10 O at 2.97 to 3.69 Å [2 more O at 3.93 to 3.94 Å]", "Na": "9 O (7 at 2.31 to 2.57 and 2 at 3.18 to 3.27 Å) [2 more O at 3.63 to 3.71 Å]", "B1, B4 and B5": "3 O at 1.35 to 1.40 Å", "B2 and B3": "4 O at 1.43 to 1.50 Å", "O1": "2 B at 1.38 Å (130° apart) and 2 Cs at 3.66 Å", "O2": "2 B at 1.36 and 1.48 Å (121° apart) and 3 Cs (1 at 2.97, 1 at 3.65 and 1 at 3.69 Å)", "O3": "2 B at 1.36 and 1.50 Å (119° apart) and 2 Cs at 3.23 and 3.32 Å", "O4, O5 and O7": "2 B at 1.35 to 1.48 Å (124 to 127° apart), 1 Na at 2.56 to 2.57 Å and 1 Cs at 3.21 to 3.28 Å", "O6": "2 B at 1.36 and 1.48 Å (122° apart), 2 Na at 2.54 and 3.18 Å and 1 Cs at 3.07 Å", "O8": "2 B at 1.43 and 1.44 Å (126° apart) and 2 Na at 2.31 and 2.39 Å", "O9": "2 B at 1.40 Å (120° apart) and 1 Na at 2.47 Å"}, "shortest_distances_of_other_pairs_Å": {"Na–B": 2.94, "Cs–B": 3.4, "Na–Na": 3.59, "Cs–Na": 3.75, "Cs–Cs": 3.9}, "lowest_mixture_of_other_formulas": [{"formula": "CsB3O5", "space_group": "P2_12_12_1", "share_of_atoms": 0.581, "formation_energy_eV_per_atom": -2.592, "structure_is_from": "the Materials Project"}, {"formula": "Na2B4O7", "space_group": "P-1", "share_of_atoms": 0.419, "formation_energy_eV_per_atom": -2.533, "structure_is_from": "the Materials Project"}], "energy_above_that_mixture_meV_per_atom": -6}, "measured": ["Measured at an unlisted temperature: a = 21.643 Å, b = 6.558 Å, c = 11.072 Å and β = 105.43° (Tu and Keszler, Inorganic Chemistry, 1996; COD 4331450). The relaxed volume is 0.7% larger. In the measured cell, the relaxed fractional coordinates put every atom within 0.08 Å of its measured place.", "Measured: volume 12.22 Å³/atom (diffraction)."], "structure": {"cell": {"a": 21.751, "b": 6.574, "c": 11.062, "beta": 105.41}, "sites": [["Cs", "8f", 0.0616, 0.1929, 0.0977], ["Na", "8f", 0.2339, 0.0405, 0.184], ["B", "8f", 0.0558, 0.2994, 0.7381], ["B", "8f", 0.1463, 0.3204, 0.6434], ["B", "8f", 0.1566, 0.1365, 0.8523], ["B", "8f", 0.168, 0.2221, 0.4396], ["B", "8f", 0.1814, 0.4273, 0.007], ["O", "4e", 0, 0.6119, 0.25], ["O", "8f", 0.0791, 0.3621, 0.6422], ["O", "8f", 0.0853, 0.1565, 0.8226], ["O", "8f", 0.1462, 0.1761, 0.5404], ["O", "8f", 0.1733, 0.0818, 0.3533], ["O", "8f", 0.1747, 0.4825, 0.1216], ["O", "8f", 0.1818, 0.2262, 0.979], ["O", "8f", 0.1822, 0.2333, 0.7596], ["O", "8f", 0.185, 0.4222, 0.4201]], "relaxed_in": "r²SCAN", "before_relaxation": {"source": "a measured one from the Crystallography Open Database", "space_group": "C2/c", "cell": {"a": 21.643, "b": 6.558, "c": 11.072, "beta": 105.43}, "sites": [["Cs", "8f", 0.0584, 0.193, 0.0964], ["Na", "8f", 0.233, 0.0473, 0.1838], ["B", "8f", 0.0553, 0.305, 0.7364], ["B", "8f", 0.1452, 0.323, 0.6403], ["B", "8f", 0.1555, 0.137, 0.8501], ["B", "8f", 0.1657, 0.222, 0.4369], ["B", "8f", 0.1806, 0.428, 0.0044], ["O", "4e", 0, 0.6, 0.25], ["O", "8f", 0.0779, 0.3654, 0.6397], ["O", "8f", 0.0837, 0.1613, 0.8203], ["O", "8f", 0.1439, 0.1769, 0.5374], ["O", "8f", 0.1707, 0.0821, 0.3499], ["O", "8f", 0.1738, 0.4817, 0.1189], ["O", "8f", 0.1811, 0.2267, 0.9761], ["O", "8f", 0.1812, 0.2333, 0.7563], ["O", "8f", 0.1833, 0.4218, 0.4174]]}}, "notes_on_the_results": {"notes": ["Through its 9 O, Na shares edges with 3 Na and 6 B, and corners with 6 B. Through its 3 to 4 O, each B shares edges with 0 to 2 Na, and corners with 0 to 3 Na and 3 to 4 B (B–O–B 119 to 130°). That count leaves out Cs.", "The relaxed crystal is itself among the listed phases, one from the Materials Project, and the Materials Project or the COD lists a sample in its space group.", "No moments survive from a start with parallel spins.", "The band gap is indirect, from the zone-boundary point k = (1, 0, 0) to Γ. At their nearest, the two edges' k-points lie 0.30 Å⁻¹ apart. The least direct gap lies at Γ. Here k is in the reciprocal axes of the conventional cell."]}, "run_times": {"relaxation_and_ground_state": ["The learned potential PET-MAD, first guess at the structure, which DFT may not use (62 atoms): 22 s on 4 vCPUs (AMD EPYC).", "r²SCAN single point, 2 runs (62 atoms): 15 s (16 k-points, spin-polarised) and 21 s (72 k-points) on 16 vCPUs (AMD EPYC).", "r²SCAN relaxation (62 atoms, 16 k-points, 7 steps): 24 s on 16 vCPUs (AMD EPYC).", "r²SCAN single point with band energies, 2 runs (62 atoms, 16 k-points): 13 s (bands at 10 k-points) and 35 s (bands at 44 k-points) on 16 vCPUs (AMD EPYC).", "Together these used 30 vCPU-minutes."]}}